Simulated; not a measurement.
{"formula": "K2ScPuO4", "space_group": "P2/m", "property": "magnetic ground state among collinear orders", "method": {"name": "r²SCAN", "program": "dft", "known_error": "On compounds of Ce, Yb and the actinides in our tests, it told rightly whether a magnet has a net moment or is an antiferromagnet in 29 of 41, and gave moments to 30 of 43 that have no magnetic order."}, "notes": ["The moments are spins alone, and a site's is that within a sphere whose radius is about 0.4 of its atom's shortest bond.", "A label such as O2 counts that element's sites, in the structure's order.", "The values with spin–orbit coupling rest on a further run, with no atom moved and the spins started along c. All the others leave it out. A small change in an actinide's spin doesn't show that the coupling matters little.", "A partly filled 5f shell has several states in r²SCAN, and a calculation can end in one that is up to 0.1 eV per atom above the lowest, with another gap and another ranking of the magnetic orders.", "The moments on plutonium are the spins alone, without the orbital moment, which opposes the spin and is usually as large or larger. The real moments on plutonium, and their order, may be quite different, or they may vanish. With five 5f electrons plutonium's real moment is about 1 μB at most, and with six it is zero, so a larger spin here doesn't mean a larger real moment.", "The fillings of the 5f orbitals in these states weren't compared, so some of the difference between them may not be a coupling of the spins.", "r²SCAN puts the filled 5f levels of plutonium too high and the empty ones too low, so the real gap may be much wider than r²SCAN's, as it was by 1.5 to 2 eV in our tests of three dioxides.", "With spin–orbit coupling a gap in r²SCAN is usually too narrow, so it needn't be nearer the real one than the gap without."], "caution": "Some of these results are doubtful; see the notes after them.", "structure": {"cell": {"a": 5.944, "b": 3.381, "c": 6.454, "beta": 107.37}, "sites": [["K", "1a", 0, 0, 0], ["K", "1e", 0.5, 0.5, 0], ["Sc", "1f", 0, 0.5, 0.5], ["Pu", "1g", 0.5, 0, 0.5], ["O", "2m", 0.2102, 0, 0.6803], ["O", "2n", 0.2453, 0.5, 0.3125]], "relaxed_in": "r²SCAN", "starting_structure": "a calculated one from the Alexandria database"}, "values": {"magnetic_order": "antiferromagnetic", "kind_of_order_is_decided_in_this_method": true, "net_moment_μB_per_formula_unit": 0.0, "site_moments_μB": {"Pu": [4.32, -4.32], "O2": [0.04, -0.04, 0.0]}, "with_spin_orbit": {"sizes_of_spin_moments_μB": {"Pu": 4.15}}, "without_it_on_the_same_k_points": {"sizes_of_spin_moments_μB": {"Pu": 4.32}}, "list_of_orders": [{"order": "spins opposed in half of the Pu–Pu pairs at 3.42 Å and all at 6.45 Å", "energy_meV_per_magnetic_atom": -45}, {"order": "the ground state's order (spins opposed in half of the Pu–Pu pairs at 3.42 Å and none at 6.45 Å)", "energy_meV_per_magnetic_atom": -45}, {"order": "spins opposed in half of the Pu–Pu pairs at 3.42 Å and half at 6.45 Å", "energy_meV_per_magnetic_atom": -45}, {"order": "spins opposed in all of the Pu–Pu pairs at 3.42 Å and all at 6.45 Å", "energy_meV_per_magnetic_atom": -43}, {"order": "parallel spins", "energy_meV_per_magnetic_atom": 0}]}, "ground_state": {"method": "r²SCAN", "program": "dft", "energy_above_hull_meV_per_atom": 40}, "notes_on_the_results": {"notes": ["By their coarse meshes of k-points, the list's energies can be several meV off.", "Spins are opposed in half of the Pu–Pu pairs at 3.38 Å. The spins form (210) layers 2.2 Å apart, two up and two down.", "This is the lowest state found from 12 collinear starts. The list's distances and energies, per Pu, are from rougher runs with fewer k-points, on the structure relaxed from parallel spins. With the two compared states relaxed and with the full k-points, this state lies 55 meV per Pu below parallel spins. The order that is lowest in the list has no final run to set against this one, so the pattern of the opposed spins is in doubt. The list leaves out further states, from −43 up.", "The ground state's band edges weren't searched for again with spin–orbit coupling, so its gap with that may be too wide."]}}